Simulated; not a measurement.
{"material": "amorphous B₀.₇In₀.₃O₁.₅ on GaN", "family": "amorphous insulators on GaN and silicon carbide", "design": {"channel": "GaN", "host": "B", "guest": "In", "share": 0.3, "nitrogen": 0}, "what": "one cell of amorphous B₀.₇In₀.₃O₁.₅", "formula": "In15B35O75", "method": "Quenched from the melt with the learned potential PET-MAD, which also gave the vibrations, and relaxed with its cell in r²SCAN (our DFT code). The gap with vibrations is from one snapshot, so its difference from the gap at rest is noisy. A gap is at Γ. It passes over one filled level for every 20 anions, and up to as many empty ones that are spread over fewer than ten atoms. The optical permittivity is from r²SCAN in VASP.", "check_against_measurements": {"summary": "Barriers for holes were compared with 18 photoemission values from three groups, mostly of simple oxides on GaN. A change of insulator within one group's values was 0.63 eV off, against 1.03 eV for predicting no change, but among the metal oxides alone it was hardly better than predicting no change. Barriers for electrons failed the same check (1.6 eV off, no better than no change), and oxynitrides, the interface's own dipole and the other properties are unchecked.", "properties": {"barrier for holes": {"bar": "missed, with an error in a change of 0.63 eV, where 0.5 was allowed and predicting no change gives 1.03", "least_change_taken_as_resolved": "0.65 eV"}}, "failed": {"barrier for electrons": "an error in a change of 1.63 eV, against a bar of 0.50 and 1.60 for predicting no change"}}, "known_limit": "Against 12 measured cases on GaN and SiC, ten of this method's conduction edges were within about 0.8 eV, as often high as low. MgO's was about 3 eV too low, and that of an oxide of Al and Ti 1.5 eV too high. So a change in the barrier for electrons between insulators was no better than predicting none.", "caveats": ["By our own rule, a cell is partly crystallised if its cations' strongest Bragg peak is over half a perfect crystal's. Glassy ones have 0.15 to 0.4 of it, and some lie between.", "The hybrid's gaps of these glasses can miss those of real films by about 2 eV either way. Silica's is 9.9 eV against a measured 8.9 (Afanas'ev and Stesmans, 2000), and MgO's barriers on GaN are 2.3 eV for holes and 0.1 for electrons, against a measured 1.2 and 2.8 (Supardan and colleagues, 2019)."], "quench_ps": 14.4, "partly_crystallised": false, "density_g_cm3": 3.416, "optical_permittivity_zz": 2.627, "gap_ev": {"r2scan": 3.396, "hse06": 4.59, "dielectric_dependent_pbe0": 6.71, "dielectric_dependent_pbe0_with_vibrations": 6.474}, "cations": {"B": {"anions_around": 3.114, "median_bond_angstrom": 1.381}, "In": {"anions_around": 5.4, "median_bond_angstrom": 2.139}}, "largest_force_left_ev_angstrom": 0.045, "structure_from_learned_potential": {"lattice_angstrom": [[11.778, 0.0, 0.0], [0.0, 11.778, 0.0], [0.0, 0.0, 11.778]], "sites_fractional": [["O", 0.3453, 0.7307, 0.1622], ["O", 0.5285, 0.6742, 0.7721], ["O", 0.7104, 0.4576, 0.1071], ["O", 0.1746, 0.8011, 0.3621], ["B", 0.6404, 0.5465, 0.1404], ["O", 0.4707, 0.4439, 0.8436], ["B", 0.7202, 0.9127, 0.5816], ["O", 0.7584, 0.6519, 0.8417], ["B", 0.1516, 0.5171, 0.4181], ["O", 0.2238, 0.0219, 0.4582], ["O", 0.6254, 0.2746, 0.1148], ["O", 0.4224, 0.1491, 0.8186], ["B", 0.3197, 0.1568, 0.8719], ["O", 0.9505, 0.7325, 0.8246], ["B", 0.919, 0.0849, 0.5458], ["O", 0.0501, 0.1917, 0.1894], ["B", 0.0709, 0.7808, 0.3107], ["B", 0.868, 0.6815, 0.8988], ["B", 0.625, 0.1668, 0.0654], ["B", 0.4101, 0.3003, 0.6213], ["In", 0.1047, 0.5852, 0.9482], ["In", 0.6089, 0.5661, 0.8991], ["In", 0.5469, 0.884, 0.4354], ["B", 0.7452, 0.74, 0.4755], ["O", 0.8145, 0.6652, 0.168], ["B", 0.1049, 0.1904, 0.0887], ["In", 0.7374, 0.955, 0.0055], ["O", 0.2491, 0.066, 0.8705], ["B", 0.7445, 0.6543, 0.2663], ["O", 0.1741, 0.5495, 0.2991], ["O", 0.7495, 0.328, 0.2696], ["B", 0.0039, 0.1098, 0.257], ["O", 0.9863, 0.8464, 0.354], ["O", 0.1362, 0.2956, 0.0493], ["In", 0.0851, 0.8956, 0.5009], ["O", 0.7707, 0.7166, 0.3576], ["B", 0.5288, 0.163, 0.8652], ["B", 0.547, 0.4132, 0.7623], ["O", 0.0543, 0.6992, 0.2298], ["O", 0.0517, 0.0433, 0.8585], ["O", 0.5941, 0.8701, 0.9566], ["O", 0.251, 0.1772, 0.325], ["B", 0.4404, 0.7865, 0.2071], ["B", 0.2163, 0.3308, 0.9752], ["O", 0.4444, 0.7837, 0.3234], ["O", 0.6833, 0.2254, 0.6005], ["O", 0.4513, 0.3571, 0.3042], ["O", 0.5738, 0.5984, 0.0647], ["O", 0.6497, 0.46, 0.7593], ["O", 0.8359, 0.7641, 0.9912], ["O", 0.2083, 0.8245, 0.6243], ["B", 0.51, 0.8325, 0.0222], ["In", 0.4195, 0.1954, 0.3703], ["O", 0.7409, 0.1376, 0.017], ["O", 0.6118, 0.0693, 0.1471], ["O", 0.3365, 0.6235, 0.7149], ["O", 0.8122, 0.6677, 0.5561], ["O", 0.9015, 0.0669, 0.2384], ["O", 0.9715, 0.991, 0.596], ["In", 0.895, 0.4917, 0.1039], ["O", 0.4251, 0.225, 0.5391], ["In", 0.1469, 0.6524, 0.6523], ["B", 0.6136, 0.2353, 0.6855], ["In", 0.6828, 0.7065, 0.6912], ["O", 0.2276, 0.6999, 0.9971], ["In", 0.8298, 0.9312, 0.3232], ["O", 0.6264, 0.9724, 0.5641], ["O", 0.1385, 0.5428, 0.7818], ["B", 0.421, 0.6986, 0.7312], ["O", 0.781, 0.8611, 0.4884], ["O", 0.9645, 0.3327, 0.7175], ["O", 0.2882, 0.2619, 0.9128], ["O", 0.6511, 0.5873, 0.252], ["O", 0.0707, 0.0773, 0.3526], ["O", 0.8953, 0.4726, 0.278], ["O", 0.9018, 0.1412, 0.7689], ["In", 0.3002, 0.4623, 0.7915], ["O", 0.3672, 0.8942, 0.5243], ["B", 0.324, 0.7357, 0.0403], ["B", 0.7213, 0.3344, 0.145], ["B", 0.9399, 0.2228, 0.6998], ["B", 0.6182, 0.0635, 0.2611], ["O", 0.6287, 0.7316, 0.514], ["O", 0.5209, 0.3245, 0.6815], ["O", 0.072, 0.531, 0.1232], ["B", 0.3222, 0.8428, 0.6211], ["B", 0.1439, 0.067, 0.9224], ["O", 0.5942, 0.1553, 0.3338], ["B", 0.9342, 0.0897, 0.8757], ["O", 0.4152, 0.0144, 0.3824], ["O", 0.6173, 0.1837, 0.7893], ["B", 0.8326, 0.3917, 0.3251], ["O", 0.0976, 0.4234, 0.4422], ["O", 0.6525, 0.9638, 0.3123], ["O", 0.3191, 0.357, 0.6546], ["B", 0.9279, 0.6674, 0.5803], ["In", 0.9233, 0.8893, 0.7516], ["O", 0.9949, 0.7634, 0.5974], ["B", 0.8368, 0.2051, 0.0213], ["O", 0.5173, 0.8389, 0.1413], ["O", 0.8641, 0.987, 0.8884], ["In", 0.9701, 0.3963, 0.557], ["O", 0.9832, 0.5691, 0.5944], ["O", 0.1382, 0.0921, 0.0364], ["In", 0.7298, 0.2135, 0.4351], ["O", 0.7545, 0.8742, 0.6878], ["B", 0.8207, 0.7646, 0.1039], ["O", 0.2287, 0.4437, 0.9554], ["O", 0.4215, 0.5523, 0.3827], ["O", 0.9485, 0.1922, 0.5821], ["B", 0.1835, 0.1023, 0.3715], ["O", 0.2028, 0.597, 0.4883], ["O", 0.4117, 0.7834, 0.978], ["B", 0.0978, 0.5909, 0.2163], ["B", 0.4354, 0.4545, 0.3437], ["O", 0.7994, 0.8674, 0.1524], ["O", 0.4042, 0.8086, 0.693], ["O", 0.9237, 0.579, 0.953], ["In", 0.3015, 0.6782, 0.3541], ["O", 0.8296, 0.3063, 0.081], ["O", 0.8397, 0.3581, 0.4388], ["O", 0.9316, 0.1714, 0.9683], ["O", 0.8414, 0.0757, 0.4611], ["O", 0.5417, 0.1501, 0.9775], ["B", 0.3335, 0.9806, 0.453]]}, "structure_after_r2scan": {"lattice_angstrom": [[11.662, -0.052, -0.151], [-0.052, 12.104, 0.001], [-0.151, 0.001, 11.369]], "sites_fractional": [["O", 0.3455, 0.7267, 0.1589], ["O", 0.5334, 0.6598, 0.7693], ["O", 0.7033, 0.461, 0.1068], ["O", 0.1774, 0.7933, 0.3642], ["B", 0.6358, 0.549, 0.1446], ["O", 0.4686, 0.4437, 0.8417], ["B", 0.7271, 0.9262, 0.5852], ["O", 0.7595, 0.6497, 0.8397], ["B", 0.1602, 0.5163, 0.4294], ["O", 0.2229, 0.0219, 0.4572], ["O", 0.6216, 0.2785, 0.1135], ["O", 0.4112, 0.1355, 0.8071], ["B", 0.3123, 0.1477, 0.8677], ["O", 0.9517, 0.7339, 0.8138], ["B", 0.9306, 0.0841, 0.5498], ["O", 0.0374, 0.1997, 0.1916], ["B", 0.0723, 0.7748, 0.308], ["B", 0.8733, 0.6825, 0.8951], ["B", 0.6229, 0.1769, 0.0564], ["B", 0.4161, 0.297, 0.6172], ["In", 0.1084, 0.5662, 0.9452], ["In", 0.6177, 0.5545, 0.901], ["In", 0.5469, 0.8959, 0.4366], ["B", 0.7437, 0.7524, 0.4791], ["O", 0.8088, 0.6697, 0.1647], ["B", 0.0996, 0.1941, 0.0933], ["In", 0.7239, 0.9704, 0.0144], ["O", 0.2438, 0.0574, 0.88], ["B", 0.7421, 0.6612, 0.2674], ["O", 0.1758, 0.5473, 0.3057], ["O", 0.7495, 0.3329, 0.2724], ["B", 0.9946, 0.1122, 0.2533], ["O", 0.9905, 0.8459, 0.3439], ["O", 0.1394, 0.2923, 0.05], ["In", 0.089, 0.8943, 0.5008], ["O", 0.7673, 0.7296, 0.3572], ["B", 0.5195, 0.1503, 0.855], ["B", 0.5514, 0.3919, 0.7821], ["O", 0.0526, 0.6898, 0.23], ["O", 0.044, 0.0425, 0.8633], ["O", 0.5894, 0.8744, 0.9497], ["O", 0.2469, 0.1717, 0.3173], ["B", 0.438, 0.7878, 0.2064], ["B", 0.217, 0.3221, 0.9694], ["O", 0.4434, 0.7867, 0.3269], ["O", 0.6903, 0.2325, 0.6014], ["O", 0.4361, 0.3522, 0.2873], ["O", 0.5698, 0.6012, 0.0655], ["O", 0.6615, 0.4154, 0.8053], ["O", 0.8483, 0.7653, 0.9865], ["O", 0.2169, 0.8254, 0.6285], ["B", 0.5059, 0.8329, 0.0154], ["In", 0.419, 0.1947, 0.3604], ["O", 0.7347, 0.1538, 0.0026], ["O", 0.6186, 0.0746, 0.1388], ["O", 0.3306, 0.6275, 0.7306], ["O", 0.808, 0.6814, 0.5628], ["O", 0.892, 0.0675, 0.2299], ["O", 0.9822, 0.9909, 0.6008], ["In", 0.889, 0.4988, 0.1033], ["O", 0.4336, 0.2212, 0.5352], ["In", 0.1462, 0.6585, 0.6573], ["B", 0.6157, 0.2249, 0.684], ["In", 0.6799, 0.7319, 0.7015], ["O", 0.2286, 0.6858, 0.9869], ["In", 0.8324, 0.9314, 0.3216], ["O", 0.6345, 0.986, 0.5645], ["O", 0.1323, 0.5294, 0.769], ["B", 0.4244, 0.6922, 0.7352], ["O", 0.7852, 0.8701, 0.4919], ["O", 0.9592, 0.3262, 0.7293], ["O", 0.2823, 0.2522, 0.9023], ["O", 0.653, 0.5883, 0.2593], ["O", 0.0659, 0.0736, 0.3475], ["O", 0.8919, 0.4802, 0.2839], ["O", 0.8917, 0.1378, 0.7689], ["In", 0.2999, 0.4593, 0.7792], ["O", 0.3748, 0.9102, 0.5358], ["B", 0.3242, 0.7274, 0.0327], ["B", 0.7183, 0.3397, 0.1442], ["B", 0.938, 0.2194, 0.7034], ["B", 0.6212, 0.067, 0.2581], ["O", 0.6258, 0.7494, 0.517], ["O", 0.524, 0.3132, 0.6909], ["O", 0.0707, 0.522, 0.1252], ["B", 0.3313, 0.844, 0.625], ["B", 0.1386, 0.0646, 0.9316], ["O", 0.596, 0.1561, 0.3303], ["B", 0.9254, 0.0935, 0.8818], ["O", 0.4136, 0.0175, 0.378], ["O", 0.6099, 0.1568, 0.7785], ["B", 0.8347, 0.3963, 0.3313], ["O", 0.107, 0.4252, 0.4581], ["O", 0.6533, 0.969, 0.3087], ["O", 0.3254, 0.3574, 0.6397], ["B", 0.9261, 0.6725, 0.5784], ["In", 0.93, 0.8982, 0.7693], ["O", 0.0028, 0.7613, 0.5878], ["B", 0.8329, 0.2173, 0.0164], ["O", 0.5119, 0.8433, 0.1388], ["O", 0.8585, 0.9932, 0.9038], ["In", 0.9767, 0.4037, 0.5728], ["O", 0.9763, 0.5738, 0.5888], ["O", 0.1327, 0.0944, 0.0473], ["In", 0.7396, 0.2131, 0.4347], ["O", 0.76, 0.889, 0.6971], ["B", 0.8196, 0.7673, 0.0988], ["O", 0.232, 0.4318, 0.9485], ["O", 0.4238, 0.5463, 0.3616], ["O", 0.9631, 0.1889, 0.5866], ["B", 0.1803, 0.0988, 0.3669], ["O", 0.2174, 0.5945, 0.4992], ["O", 0.4091, 0.7788, 0.9685], ["B", 0.0969, 0.5846, 0.2199], ["B", 0.4277, 0.4488, 0.3249], ["O", 0.7927, 0.866, 0.1484], ["O", 0.4178, 0.7986, 0.6895], ["O", 0.9272, 0.5812, 0.9482], ["In", 0.306, 0.6746, 0.3564], ["O", 0.8262, 0.316, 0.0773], ["O", 0.8486, 0.3578, 0.4457], ["O", 0.9303, 0.179, 0.9709], ["O", 0.8483, 0.0764, 0.463], ["O", 0.5307, 0.1569, 0.9727], ["B", 0.3352, 0.9869, 0.4554]]}, "run_times": ["r²SCAN and HSE06 on the channel's crystal in our DFT code (4 atoms): 11 s on 16 vCPUs (Intel Xeon).", "melt, quench and vibrations of the glass with PET-MAD, 6 runs (125 atoms): 3,829 to 4,090 s each on 4 vCPUs (AMD EPYC).", "r²SCAN relaxation of the glass in our DFT code, 6 runs (125 atoms): 178 to 746 s each on 16 vCPUs (AMD EPYC).", "levels of the glass in our DFT code, once with HSE06 and twice with dielectric-dependent PBE0, 6 runs (125 atoms): 218 to 425 s each on 16 vCPUs (AMD EPYC, Intel Xeon).", "melt and quench of the insulator on the channel with PET-MAD, 10 runs (312 atoms): 775 to 1,679 s each on 16 vCPUs (AMD EPYC, Intel Xeon).", "r²SCAN relaxation of the stack in our DFT code, 10 runs (402 atoms): 440 to 1,027 s each on 16 vCPUs (AMD EPYC, Intel Xeon)."]}